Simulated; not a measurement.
{"property": "segregation of a dopant, solute or vacancy to a planar fault", "host": "Al", "host_structure": "fcc", "fault": "intrinsic stacking fault on (1 1 1)", "guest": "Fe on a site of Al", "series": ["Guests on sites of Al at the intrinsic stacking fault on (1 1 1) in fcc Al"], "definition": "A segregation energy is that of the cell with the guest at a site, less that with it at the reference, 12.7 Å from the fault's middle. A negative one means that the fault binds the guest.", "method": "r²SCAN, with plane waves and PAW, in a fixed periodic cell of 132 sites, in which the faults lie 25 Å apart and the guest 9.8 Å from its images. The learned potential PET-MAD, which knows no charge, relaxed 15 starts, with the guest or its neighbours pushed off each site. r²SCAN relaxed every atom, from each ideal site, keeping each start's symmetry. The plane waves faded out smoothly about a cutoff of 510 eV, with Gaussian smearing of 0.2 eV, and energies are taken to zero width. It was relaxed on 4×4×1 k-points, and its energy is on 10×10×3. The DFT code's search for lower electronic states ran on each final structure, on the coarser mesh, and included magnetic ones. PBEsol and RPBE repeated the main sites as single points on r²SCAN's structures, at 390 and 390 eV. The structures were scaled by 1.005 for PBEsol and 1.018 for RPBE, which brings the pure host to that functional's own volume. There is no spin–orbit coupling, and no vibration or temperature. Neighbours are listed out to 3.45 Å, or to 1.22 times the nearest one's distance if that is more.", "known_errors": "No segregation energy has been checked directly. The changes that they imply in an intrinsic fault's energy missed their check against four measured alloys of Cu and Ag, with 5 to 10% of solute: all fell, as measured, but the median error was 75% (8 mJ/m²), and the three of Cu fell too far. Wider or longer cells, or denser k-meshes, moved the energies of ten substitutional solutes in nonmagnetic elemental metals by 0.005 eV (5%) on average, and at most by 0.02. Larger cells weren't tried in compounds. A search with three times the starts and no symmetry changed one of 13 cases drawn at random, none of them an interstitial, by over 0.01 eV. That was Ni in TiN, by 0.06, which can leave its site in several directions. A metal's expansion is an estimate, corrected by the finer mesh's stress and a guessed stiffness, and can differ by 0.05 Å from its relaxed structure's.", "doubts": ["Some of these results are doubtful; see the notes after them."], "segregation_energy_on_the_site_nearest_the_fault's_middle_eV": {"r2SCAN": 0.055, "PBEsol": 0.108, "RPBE": 0.093}, "agreement": "The methods agree on the sign. They span 0.053, or 62% of their mean size.", "lowest_site_near_the_fault": {"height_ang": -5.79, "segregation_energy_eV": {"r2SCAN": -0.045, "PBEsol": -0.076, "RPBE": -0.066}}, "sites": [{"height_ang": -1.17, "segregation_energy_eV": {"r2SCAN": 0.055, "PBEsol": 0.108, "RPBE": 0.093}, "r2SCAN": {"without_the_guest": {"stacking": "hexagonal", "neighbours_ang": "6 Al at 2.825, 3 Al at 2.836, 3 Al at 2.852"}, "neighbours_ang": "12 Al at 2.771", "move_off_the_site_ang": 0.02, "moment_muB": 2.43, "segregation_on_the_coarser_mesh_eV": 0.069}}, {"height_ang": -3.49, "segregation_energy_eV": {"r2SCAN": 0.074, "PBEsol": 0.117, "RPBE": 0.1}, "r2SCAN": {"without_the_guest": {"stacking": "cubic", "neighbours_ang": "9 Al at 2.824, 3 Al at 2.836"}, "neighbours_ang": "9 Al at 2.765, 3 Al at 2.769", "move_off_the_site_ang": 0.02, "moment_muB": 2.43, "segregation_on_the_coarser_mesh_eV": 0.09}}, {"height_ang": -5.79, "segregation_energy_eV": {"r2SCAN": -0.045, "PBEsol": -0.076, "RPBE": -0.066}, "r2SCAN": {"without_the_guest": {"stacking": "cubic", "neighbours_ang": "9 Al at 2.824, 3 Al at 2.826"}, "neighbours_ang": "3 Al at 2.735, 6 Al at 2.761, 3 Al at 2.768", "move_off_the_site_ang": 0.02, "moment_muB": 2.3, "segregation_on_the_coarser_mesh_eV": -0.024}}, {"height_ang": -10.41, "segregation_energy_eV": {"r2SCAN": -0.041}, "r2SCAN": {"without_the_guest": {"stacking": "cubic", "neighbours_ang": "12 Al at 2.825"}, "neighbours_ang": "6 Al at 2.755, 6 Al at 2.764", "move_off_the_site_ang": 0.0, "moment_muB": 2.34, "segregation_on_the_coarser_mesh_eV": -0.038}}, {"height_ang": -12.72, "role": "the reference", "stands_at_eV": 0.0, "r2SCAN": {"without_the_guest": {"stacking": "cubic", "neighbours_ang": "12 Al at 2.826"}, "neighbours_ang": "6 Al at 2.756, 6 Al at 2.763", "move_off_the_site_ang": 0.0, "moment_muB": 2.35}}], "change_in_the_fault's_energy_for_each_percent_of_those_sites_mJ_per_m2": {"about": "It's an estimate for dilute guests spread at random, with no segregation. One part sums the energies on the 6 atomic planes of Al nearest the fault, and is uncertain by about 5.7, from the reference alone. The other is from the clean fault's energies in the DFT code under biaxial strains of ±2%, as each per cent changes the lattice by −0.153%, taken as alike along all axes.", "r2SCAN": 4.0, "its_parts": {"from_the_sites": 3.9, "from_the_lattice": 0.0}}, "relaxation_volume_at_the_reference_from_the_cell's_pressure_r2SCAN_ang3": -7.3, "clean_fault_r2SCAN": {"energy_mJ_per_m2": 159, "expansion_along_the_normal_ang": 0.05, "volume_for_each_site_ang3": 15.98}, "perfect_crystal_r2SCAN": {"space_group": "Fm-3m (225)", "unstrained_cell_to_which_the_indices_refer": {"a_ang": 3.995, "b_ang": 3.995, "c_ang": 3.995, "alpha": 90.0, "beta": 90.0, "gamma": 90.0}, "bulk_modulus_at_fixed_shape_and_sites_GPa": 92}, "structures_r2SCAN": {"about": "The atoms are those nearest the guest, in Å from it, with z along the fault's normal.", "cell_ang": [[8.475, -4.893, 0.0], [0.0, 9.786, 0.0], [0.0, 0.0, 25.431]], "at_a_height_of_-1.17_ang": ["Fe 0.000 0.000 0.000", "Al 1.382 0.798 -2.264", "Al 0.000 -1.596 -2.264", "Al -1.382 0.798 -2.264", "Al 1.372 2.407 -0.015", "Al 2.770 -0.015 -0.015", "Al -1.398 -2.392 -0.015", "Al 1.398 -2.392 -0.015", "Al -2.770 -0.015 -0.015", "Al -1.372 2.407 -0.015", "Al 1.389 0.802 2.260", "Al 0.000 -1.604 2.260", "Al -1.389 0.802 2.260", "Al -2.856 -1.649 2.316", "Al 2.856 -1.649 2.316", "Al 0.000 3.298 2.316", "Al -2.853 -1.647 -2.331", "Al 2.853 -1.647 -2.331", "Al 0.000 3.295 -2.331", "Al 0.000 0.000 4.603", "Al 2.805 3.253 2.290", "Al 4.219 0.803 2.290", "Al -1.414 -4.055 2.290", "Al 1.414 -4.055 2.290", "Al -4.219 0.803 2.290", "Al -2.805 3.253 2.290", "Al 2.802 3.250 -2.316", "Al 4.215 0.802 -2.316", "Al -1.413 -4.051 -2.316", "Al 1.413 -4.051 -2.316"], "at_the_reference": ["Fe 0.000 0.000 0.000", "Al 1.381 0.797 -2.248", "Al -1.381 -0.797 2.248", "Al 1.381 -0.797 2.248", "Al 0.000 -1.594 -2.248", "Al 0.000 1.594 2.248", "Al -1.381 0.797 -2.248", "Al 1.382 2.393 0.000", "Al 2.763 0.000 0.000", "Al -1.382 -2.393 0.000", "Al 1.382 -2.393 0.000", "Al -2.763 0.000 0.000", "Al -1.382 2.393 0.000", "Al 2.852 1.647 2.306", "Al -2.852 -1.647 -2.306", "Al 0.000 -3.293 2.306", "Al 2.852 -1.647 -2.306", "Al -2.852 1.647 2.306", "Al 0.000 3.293 -2.306", "Al 1.414 0.816 4.581", "Al -1.414 -0.816 -4.581", "Al 0.000 -1.632 4.581", "Al 1.414 -0.816 -4.581", "Al -1.414 0.816 4.581", "Al 0.000 1.632 -4.581", "Al -4.215 -0.802 2.294", "Al 2.802 3.249 -2.294", "Al -2.802 -3.249 2.294", "Al 4.215 0.802 -2.294", "Al -1.413 -4.051 -2.294"]}, "notes_on_the_results": {"doubts": ["The two farthest sites differ by 0.041 eV, or 55% of the largest energy near the fault, so the reference is that uncertain.", "In PBEsol the largest moments at the main sites are 1.32, 1.5, 1.48 and 1.18 μB, unlike r²SCAN's, so its energies are of another magnetic state."]}, "run_times": ["r²SCAN relaxation of the perfect crystal, in the DFT code (1 atoms): 9 s on 8 vCPUs (AMD EPYC).", "r²SCAN relaxation of a fault, with single points of it and of the perfect crystal, in the DFT code (11 atoms): 44 s on 16 vCPUs (AMD EPYC).", "a search of a guest's sites and forms on the learned potential PET-MAD (132 atoms): 51 s on 16 vCPUs (AMD EPYC).", "r²SCAN runs of the wide cell without a guest, in the DFT code, 2 runs (132 atoms): 49 to 87 s each on 16 vCPUs (AMD EPYC, Intel Xeon 6975P-C).", "r²SCAN relaxation and single point of a guest at one site, in the DFT code, 5 runs (132 atoms): 803 to 1,198 s each on 16 vCPUs (AMD EPYC 9755, Intel Xeon 6975P-C, Intel Xeon Platinum 8488C).", "PBEsol search for the perfect crystal's volume, in the DFT code (1 atoms): 4 s on 8 vCPUs (AMD EPYC).", "PBEsol single points on r²SCAN's structures, in the DFT code, 4 runs (132 atoms): 245 to 471 s each on 16 vCPUs (AMD EPYC, Intel Xeon, Intel Xeon 6975P-C).", "RPBE search for the perfect crystal's volume, in the DFT code (1 atoms): 5 s on 8 vCPUs (AMD EPYC).", "RPBE single points on r²SCAN's structures, in the DFT code, 4 runs (132 atoms): 299 to 1,643 s each on 16 vCPUs (Intel Xeon, Intel Xeon 6975P-C, Intel Xeon Platinum 8488C)."]}